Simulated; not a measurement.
{"formula": "Ge2S3", "space_group": "Pnma", "property": "point defect", "of": {"defect": "interstitial H"}, "method": {"name": "r²SCAN+rVV10 supercell at one k-point, searched from several starting structures in PBEsol, corrected for its size, and set against HSE06's band edges", "program": "VASP 6.6.1, with our DFT code for the band edges and the permittivity, and pydefect 0.10.1 for the correction", "known_error": "Hydrogen's levels were 0.07 eV from measured ones on average in eight semiconductors; formation energies were 0.5 eV off for Schottky and Frenkel pairs, nearly all in halides, and a like calculation of neutral oxygen vacancies was 0.8 eV off."}, "notes": ["Charges from +1 to −1 were calculated, in a supercell of 80 atoms whose images lie 11.2 Å apart. There, at one mean-value k-point, away from Γ, VASP relaxed 13 defect structures with PBEsol, and then, with r²SCAN+rVV10, the best at each charge that the defect held. A relaxation stops, often at its first step in the second functional, once it is predicted to gain under 4 meV more in the first or 8 meV in the second, and that gain is counted. One that runs out of steps may have up to 50 meV left. The size correction (after Kumagai and Oba) uses a static permittivity of 13 to 21 by axis.", "H₂ is taken as no richer than at 1000 K and 1 bar, and all else is at 0 K. Steam and hydrogen's other gaseous compounds are counted only as solids at 0 K, so in a crystal that hydrogen reduces easily the true formation energy is higher.", "Only its likeliest places were calculated, so a lower one may have been missed. Only the nearest neighbours are listed, so longer bonds may be left out."], "caution": "Some of these results are doubtful; see the notes after them.", "structure": {"cell": {"a": 8.741, "b": 3.472, "c": 13.639}, "sites": [["Ge", "4c", 0.0546, 0.25, 0.1631], ["Ge", "4c", 0.1523, 0.25, 0.5518], ["S", "4c", 0.025, 0.25, 0.3962], ["S", "4c", 0.1759, 0.25, -0.0011], ["S", "4c", 0.2664, 0.25, 0.709]], "relaxed_in": "r²SCAN+rVV10", "starting_structure": "a guess, made by putting other elements into another crystal's structure, and relaxing or resizing it with learned potentials"}, "values": {"host_band_gap_eV": 0.99, "stable_charges": [1, 0], "further_charges_may_be_stable": true, "transition_levels": [{"charges": "+1/0", "above_valence_band_eV": null, "below_conduction_band_eV": null}], "formation_energy_with_fermi_level_at_valence_band_top_eV": {"+1": 0.44, "0": null, "-1": 2.54}, "formation_energy_with_fermi_level_in_mid_gap_eV": 0.93, "growth_for_these_energies": {"favours_the_defect": "most", "chemical_potentials_from_elements_at_0_K_eV": {"H": -0.71}, "in_equilibrium_with": ["H₂ gas at 1000 K and 1 bar"]}}, "ground_state": {"method": "r²SCAN+rVV10", "program": "our DFT code", "energy_above_hull_meV_per_atom": 83, "magnetic_order": "none"}, "notes_on_the_results": {"notes": ["Aligned by the mean electrostatic potential, HSE06's valence-band top lies 0.24 eV below r²SCAN+rVV10's, and its conduction-band bottom 0.23 eV above r²SCAN+rVV10's, whose gap is 0.52 eV with the supercell's settings. Unless it is said below, a deep level stays put while those edges move, so its depth changes by that edge's shift.", "The level (+1/0) isn't settled: at a charge of 0, not every starting structure settled in the search for a distortion that traps its electron. It isn't known whether the defect can turn negative.", "At a charge of +1, it has 1 S at 1.34 Å.", "At a charge of −1 it or the atoms near it can rearrange, but the best such structure that was found misses being stable by 0.16 eV where it comes nearest: it has 1 S at 1.36 Å.", "These further numbers aren't settled. A state at a charge of 0 isn't counted, since a carrier might trap itself more deeply. If it is counted, then by r²SCAN+rVV10's own states, at +1, 0 and −1, (+1/0) lies 0.13 eV inside the conduction band. A carrier in a wide orbital is counted from its band edge there, and moves with it from r²SCAN to HSE06. The energy of so spread an electron depends on the cell. At its one k-point, the perfect crystal's lowest empty level lies 0.09 eV above the conduction-band bottom.", "These numbers aren't settled, and are only for information. With the Fermi level at the valence-band top, the formation energy came out at 1.39 eV or less at a charge of 0. A bound isn't a run's energy, but that of the next charge with a weakly bound carrier added.", "The remaining notes are on the crystal's structure and ground state.", "At its size, the gap in r²SCAN+rVV10 is typically 20 to 40% too narrow, by our tests, and can be under half the real one."]}, "run_times": {"this_property": ["Our DFT code, r²SCAN single point, 2 runs (20 atoms): 10 s (20 k-points) and 21 s (96 k-points) on 4 vCPUs.", "Our DFT code, r²SCAN single point with band energies, 2 runs (20 atoms, 60 k-points): 8 s (bands at 26 k-points) and 14 s (bands at 85 k-points) on 16 vCPUs (AMD EPYC).", "Our DFT code, r²SCAN single point with band energies (20 atoms, 60 k-points, bands at 7 k-points): 15 s on 4 vCPUs (AMD EPYC).", "Our DFT code, HSE06 single point with band energies (20 atoms, 32 k-points, bands at 5 k-points): 3.5 min on 32 vCPUs (AMD EPYC).", "Our DFT code, r²SCAN single point with band energies (20 atoms, 72 k-points, bands at 4 k-points): 23 s on 4 vCPUs (Intel Xeon).", "Our DFT code, r²SCAN DFPT Γ-point phonons, permittivity and Born charges with their ground state (20 atoms, 96 k-points, further k-points of its own for the field's response): 1.8 min on 16 vCPUs (AMD EPYC).", "pydefect, finite-size charge corrections, 13 runs: 2 to 3 s each on 4 vCPUs, summing to 27 s.", "Its runs, timed or not, include those on the perfect crystal, and any on an element, but not those behind its hull of competing phases."]}}